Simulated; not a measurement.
{"formula": "Rb2SrTa2O7", "space_group": "I4/mmm", "property": "band gap", "method": {"name": "HSE06, without phonons or spin–orbit coupling, but for the values that name the coupling", "program": "dft", "known_error": "In our tests on 25 oxides of early transition metals to which it gave 2 to 4 eV, HSE06 missed the measured gap, mostly an edge of absorption, by 0.4 eV on average, and was usually too wide."}, "notes": ["The change that spin–orbit coupling makes to the gap is from HSE06 made self-consistent with it.", "Coordinates of k are in the reciprocal axes of the conventional cell."], "structure": {"cell": {"a": 3.999, "c": 22.572}, "sites": [["Rb", "4e", 0, 0, 0.193], ["Sr", "2a", 0, 0, 0], ["Ta", "4e", 0, 0, 0.4073], ["O", "2b", 0, 0, 0.5], ["O", "4e", 0, 0, 0.3251], ["O", "8g", 0, 0.5, 0.0843]], "relaxed_in": "r²SCAN", "starting_structure": "a calculated one, made by putting other elements into a structure from the Materials Project or the Crystallography Open Database and relaxing it with the learned potential PET-OMat"}, "values": {"band_gap_eV": 3.61, "gap_type": "indirect", "valence_top_at": "zone-boundary point k = (0.5, 0.5, 0)", "conduction_bottom_at": "Γ", "least_direct_gap_eV": 4.15, "least_direct_gap_at": "Γ", "band_gap_with_spin_orbit_eV": 3.6, "least_direct_gap_with_spin_orbit_eV": 4.06}, "ground_state": {"method": "r²SCAN", "program": "dft", "energy_above_hull_meV_per_atom": 0, "band_gap_eV": 2.61, "band_gap_with_spin_orbit_eV": 2.6, "magnetic_order": "none"}, "run_times": {"this_property": ["HSE06 single point with band energies, 2 runs (12 atoms): 4 s (25 k-points, bands at 1 k-point) and 8 s (49 k-points, bands at 4 k-points) on 16 vCPUs.", "HSE06+SOC single point with band energies (12 atoms, 25 k-points, bands at 1 k-point): 17 s on 16 vCPUs (AMD EPYC).", "Together these used 7.7 vCPU-minutes."]}}